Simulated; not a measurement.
{"formula": "Sr5Au2O8", "space_group": "I4/mmm", "property": "relaxed structure and formation energy", "method": {"name": "r²SCAN", "program": "our DFT code", "known_error": "On oxides and halides in our tests, it missed measured formation enthalpies by 0.07 eV per atom and volumes by 1% on average. Its competing phases and elements may have used any of our builds. Put on one zero, their energies agreed within 0.13 meV per atom in nine of ten, but about one magnetic run in fifty ended in another state."}, "notes": ["A learned potential took the relaxation's first steps, and DFT finished it. No distortion of lower symmetry was looked for, except any that an order of spins or orbitals brings, so the crystal may be unstable against one.", "The values with spin–orbit coupling rest on a further run, with no atom moved. All the others leave it out. In our tests on six compounds, our DFT code and VASP differed by 0.01 eV per atom on average in the coupling's effect on the formation energy.", "The hull is built from a list of measured and predicted phases of these elements, in the same method. Most of those were relaxed by a learned potential and then loosely by DFT, which in a few left the potential's cell as it was.", "In our tests the cohesive energies of 22 transition metals missed by 0.4 eV per atom on average, and a compound carries its elements' errors in proportion.", "A label such as Sr1 counts that element's sites, in the structure's order.", "The formation energy is relative to fcc Sr (ferromagnetic in r²SCAN, unlike the real metal; the moments lower that metal by about 8 meV per Sr atom), fcc Au and O₂ molecules.", "Our list of phases has no other structure of this formula, so none was compared.", "In our tests on compounds of Rh, Ir, Pd, Pt or Au with oxygen or a halogen, the gap in r²SCAN was typically 30 to 50% narrower than HSE06's, which may itself be too wide."], "structure": {"cell": {"a": 8.315, "c": 6.526}, "sites": [["Sr", "2a", 0, 0, 0], ["Sr", "8h", 0.2774, 0.2774, 0], ["Au", "4d", 0, 0.5, 0.25], ["O", "16n", 0, 0.2565, 0.2385]], "relaxed_in": "r²SCAN", "before_relaxation": {"source": "a calculated one from the Materials Project", "space_group": "I4/mmm", "cell": {"a": 8.326, "c": 6.539}, "sites": [["Sr", "2a", 0, 0, 0], ["Sr", "8h", 0.2773, 0.2773, 0], ["Au", "4d", 0, 0.5, 0.25], ["O", "16n", 0, 0.2562, 0.2383]]}}, "values": {"formation_energy_eV_per_atom": -2.2, "energy_above_hull_meV_per_atom": 0, "cohesive_energy_eV_per_atom": 4.77, "band_gap_eV": 1.73, "gap_is_direct": true, "least_direct_gap_eV": 1.73, "density_g_per_cm3": 7.07, "volume_Å3_per_atom": 15.04, "magnetic_order": "none", "formation_energy_with_spin_orbit_eV_per_atom": -2.213, "band_gap_with_spin_orbit_eV": 1.71, "least_direct_gap_with_spin_orbit_eV": 1.71, "dimensions_of_bonding": 3, "is_polar": false, "nearest_neighbours_Å": {"Au–O": 2.03, "Sr–O": 2.53}, "neighbours": {"Sr1": "8 O at 2.64 Å [SrO₈ cube]", "Sr2": "8 O (4 at 2.53 and 4 at 2.79 Å) [SrO₈ cube]", "Au": "4 O at 2.03 Å [AuO₄ square]", "O": "1 Au at 2.03 Å and 5 Sr (2 at 2.53, 1 at 2.64 and 2 at 2.79 Å)"}, "shortest_distances_of_other_pairs_Å": {"Sr–Sr": 3.26, "Au–Au": 3.26, "Sr–Au": 3.38}, "lowest_mixture_of_other_formulas": [{"formula": "SrO", "space_group": "Fm-3m", "share_of_atoms": 0.533, "formation_energy_eV_per_atom": -2.976, "structure_is_from": "the Materials Project"}, {"formula": "SrAu2O4", "space_group": "I4_1/a", "share_of_atoms": 0.467, "formation_energy_eV_per_atom": -1.245, "structure_is_from": "the Materials Project"}], "energy_above_that_mixture_meV_per_atom": -32}, "measured": ["Measured on Sr5Au2O8 (F222): volume 14.97 Å³/atom (diffraction)."], "notes_on_the_results": {"notes": ["Through its 8 O, Sr1 shares faces with 4 Sr, edges with 8 Sr, and corners with 8 Au. Through its 8 O, Sr2 shares faces with 3 Sr, edges with 6 Sr and 4 Au, and corners with 8 Sr. Through its 4 O, Au shares edges with 8 Sr, and corners with 4 Sr.", "The relaxed crystal is itself among the listed phases, one from the Materials Project, and the Materials Project or the COD lists a sample in its space group.", "No moments survive from a start with parallel spins.", "The band gap is direct, at the zone-boundary point k = (1, 0, 0). Here k is in the reciprocal axes of the conventional cell."]}, "run_times": {"relaxation_and_ground_state": ["The learned potential PET-MAD, first guess at the structure, which DFT may not use (15 atoms): 15 s on 4 vCPUs (Intel Xeon).", "Our DFT code, r²SCAN single point, 3 runs (15 atoms): from 8 s (3×3×3 k-mesh) to 11 s (45 k-points, spin-polarised) on 4 vCPUs (AMD EPYC), summing to 29 s.", "Our DFT code, r²SCAN relaxation (15 atoms, 45 k-points, 4 steps): 7 s on 4 vCPUs (AMD EPYC).", "Our DFT code, r²SCAN single point with band energies, 2 runs (15 atoms, 45 k-points): 7 s (bands at 3 k-points) and 11 s (bands at 36 k-points) on 4 vCPUs (AMD EPYC).", "Our DFT code, r²SCAN+SOC single point with band energies (15 atoms, 3×3×3 k-mesh, bands at 9 k-points): 8 s on 16 vCPUs (AMD EPYC).", "Together these used 6.7 vCPU-minutes."]}}